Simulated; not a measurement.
{"material": "amorphous SiO₂/largely crystalline HfO₂ with an oxide layer of Sr, at 10.9×10¹⁴ cations/cm²", "family": "thinner and thicker dipole layers between amorphous silica and largely crystalline hafnia", "design": {"dopant": "Sr", "codopant": null, "share": 50, "cations": 12}, "added_cations_1e14_per_cm2": {"Sr": 10.88}, "method": "Learned potentials made this structure. NEP89 quenched the two films, and PET-MAD relaxed them, and then, with every mass set to 25 u, melted the middle of the stack at 5000 K, held it at 3200 K for 4.5 ps, cooled it to 1400 K in 9 ps and then to 100 K, and relaxed it. r²SCAN at 500 eV (PAW, Γ point, dipole correction) then relaxed it for up to 12 steps, towards 0.12 eV/Å. Atoms tagged 0 stayed where the potentials put them, and those tagged 2 moved as one body. The undoped stacks' and crystalline oxides' values were calculated beforehand in the DFT code, with the same PAW files. A threshold shift is the vacuum step of a blank, which is the same stack with a layer of HfO₂, less this stack's. The blank's layer has as many cations as this one. What HSE06 adds to the blank is taken from a blank with eight. No cell was tested for whether bonds still join the silica to the hafnia.", "check_against_measurements": "At this dose the method failed its check. With La, Al and Y, mean shifts from the blank were 0.37 V off, where predicting no shift gives 0.29, though the three came out in the measured order. From the stack with no layer, which wasn't the check's zero, they were 0.20 V off. The measured values were interpolated or scaled from other doses, and the other elements and quantities are unchecked at this one. Measured with Sr alone, in other stacks: the most negative of five caps of unknown dose (Kirsch et al., Applied Physics Letters, 2008), whose shifts were 0.25 to 0.6 V in size (Sivasubramani et al., VLSI Symposium 2007).", "limits": "There is no silicon channel, gate metal or fixed charge, and the layer was put at the interface by hand. The potentials have no explicit long-range electrostatics. PET-MAD's energies favour large dipoles more than r²SCAN's do, so it probably exaggerates differences between layers. The slab's free faces can set its gap. The melt's height is fixed by an assumed volume for each oxide, which the added thickness mostly repeats.", "note": "This is one small glass. Its step scatters from glass to glass by 0.6 to 1.2 V, depending on the layer, so only the mean of many is a prediction. A state's shares are as the DFT code divides it among the atoms, and another division would give other shares.", "zero_of_the_shifts": "The blank only adds HfO₂ to HfO₂, which should shift nothing, yet its vacuum step lies 0.41 ± 0.05 V from that of the stack with no layer, for an unknown cause. So the zero of these shifts is unsure by about that much, and those from the blank were mostly more negative than the measured ones.", "threshold_shift_of_all_cells_V": {"mean": -1.608, "standard_error": 0.092, "cells": 128, "mean_from_the_stack_with_no_layer": -1.198}, "r2SCAN": {"vacuum_step_hafnia_less_silica_eV": -0.522, "slab_gap_eV": 3.918, "highest_filled_state_shares": {"O": 0.92, "Si": 0.0, "Hf": 0.01, "Sr": 0.07}, "lowest_empty_state_shares": {"O": 0.62, "Si": 0.08, "Hf": 0.04, "Sr": 0.26}, "threshold_shift_V": -1.348, "largest_force_left_eV_per_angstrom": 0.089, "dopants": {"Sr": {"effective_coordination_number": 5.19, "oxygen_bond_angstrom": 2.533, "share_of_its_oxygens_on_Si": 0.52, "share_of_its_oxygens_on_Hf": 0.55}}, "Si_O_Si_bridges": 40, "oxygens_on_one_Si": 16, "O_O_bonds": 0}, "structure_from_the_learned_potentials": {"cell_angstrom": [10.5, 10.5, 30.0], "elements": "O Si Si O Si Si O O O O O O O O Si Si O Si O O Si O Si O O O O O O O O O Si Si Si Si O Si O O O O O O O O O Si Si Si O O Si O Si Si Si O O Si O Si O O O O O O O O Si O O O O Hf O Hf Hf O O Hf O O Hf O O O O O O O O O Hf O O O O Hf Hf O Hf Hf Hf O O Hf O Hf O O Hf Hf Hf O Hf O Hf Hf O Hf O O O O O O O O O O O O Hf O O Hf O O Hf Hf O O Sr Sr Sr O O Sr O O O Sr Sr O Sr Sr O Sr O O O Sr O Sr Sr O", "tags": "001111010100100111101010100001111000001110011111100001000101111000001001212112212111211222221112121212211222212222211212111111122121111222211212111111111111111111111111", "positions_angstrom": [[3.792, 8.636, 7.542], [7.759, 6.128, 5.81], [9.728, 1.27, 9.392], [7.281, 10.288, 14.038], [0.094, 8.778, 8.9], [5.928, 9.298, 10.907], [2.529, 9.743, 5.613], [3.97, 5.21, 9.757], [0.84, 8.974, 7.417], [9.664, 7.398, 8.819], [9.82, 1.981, 7.945], [0.315, 0.647, 5.925], [3.185, 7.185, 12.568], [5.934, 2.507, 5.519], [5.158, 8.145, 8.284], [6.068, 0.549, 13.314], [7.693, 2.207, 17.259], [3.167, 1.241, 8.961], [5.026, 1.231, 14.338], [5.305, 6.587, 7.901], [8.903, 4.751, 11.373], [7.894, 6.068, 7.42], [3.345, 3.82, 10.495], [7.062, 10.428, 5.473], [6.097, 2.522, 9.92], [6.581, 5.103, 5.361], [7.075, 1.338, 7.671], [5.059, 8.904, 5.236], [7.426, 7.683, 5.4], [4.982, 8.352, 9.888], [5.258, 10.114, 12.18], [6.444, 10.451, 9.864], [7.208, 2.509, 11.074], [0.003, 4.905, 5.948], [1.467, 10.311, 6.698], [2.9, 5.617, 5.742], [6.392, 8.9, 7.541], [5.436, 4.038, 5.827], [3.052, 2.852, 9.274], [5.641, 9.38, 19.03], [8.508, 1.846, 10.329], [0.161, 3.307, 5.795], [8.515, 2.015, 5.622], [4.215, 3.732, 11.813], [9.944, 3.598, 11.921], [1.043, 8.577, 10.173], [0.507, 1.732, 10.315], [8.773, 0.905, 17.332], [6.056, 1.228, 8.915], [7.073, 1.446, 6.053], [10.377, 5.223, 7.547], [4.625, 1.343, 8.251], [3.629, 8.592, 5.907], [9.047, 5.045, 9.781], [6.535, 8.962, 5.902], [9.963, 1.967, 6.325], [4.356, 5.309, 8.166], [1.755, 4.069, 10.954], [9.2, 5.596, 5.227], [0.828, 2.808, 11.495], [3.142, 0.391, 10.27], [2.784, 6.432, 13.977], [9.701, 10.158, 9.19], [1.372, 5.433, 5.274], [4.016, 4.548, 5.155], [2.956, 5.472, 7.368], [5.168, 4.098, 7.442], [2.117, 0.875, 7.772], [7.421, 4.099, 11.519], [3.246, 7.139, 5.335], [9.157, 5.873, 8.4], [6.875, 1.743, 12.438], [4.294, 7.494, 24.845], [0.675, 1.111, 20.732], [0.796, 10.308, 24.8], [6.185, 10.424, 20.698], [3.168, 1.492, 19.612], [0.796, 3.688, 23.31], [4.296, 8.94, 23.323], [4.253, 6.59, 21.157], [6.048, 5.103, 22.828], [2.543, 5.285, 20.682], [7.87, 3.86, 21.162], [5.584, 6.694, 19.024], [4.295, 3.687, 23.312], [1.523, 5.433, 13.492], [4.29, 9.464, 21.213], [6.048, 10.353, 22.838], [0.795, 5.053, 24.785], [7.794, 10.307, 24.799], [7.798, 5.054, 24.785], [2.546, 5.102, 22.829], [7.839, 1.205, 20.937], [0.636, 6.443, 20.683], [2.381, 0.097, 20.762], [7.793, 2.25, 24.841], [4.304, 4.0, 21.051], [7.793, 7.494, 24.843], [9.442, 4.241, 18.905], [6.045, 6.349, 24.415], [10.114, 5.149, 14.278], [4.294, 2.248, 24.843], [0.796, 8.941, 23.325], [9.605, 5.489, 17.232], [7.676, 2.64, 19.489], [2.546, 2.573, 23.028], [9.546, 7.827, 23.033], [7.796, 8.94, 23.324], [9.544, 10.353, 22.843], [6.063, 5.491, 20.605], [6.045, 7.826, 23.032], [2.545, 10.354, 22.84], [9.545, 6.348, 24.415], [9.544, 1.106, 24.424], [2.545, 6.349, 24.415], [0.847, 3.988, 21.154], [9.529, 5.179, 20.766], [0.796, 2.25, 24.839], [9.513, 10.467, 20.672], [6.045, 1.102, 24.422], [2.483, 9.29, 19.194], [0.892, 8.003, 19.469], [0.146, 7.033, 17.81], [2.689, 4.2, 18.958], [0.817, 9.129, 21.245], [5.908, 1.545, 19.401], [6.214, 4.082, 19.113], [9.545, 2.574, 23.029], [4.3, 10.306, 24.797], [3.978, 5.415, 14.512], [4.297, 5.053, 24.785], [2.302, 7.376, 15.198], [7.93, 6.352, 20.476], [9.791, 9.166, 19.169], [4.226, 7.984, 19.684], [9.546, 5.102, 22.827], [6.044, 2.574, 23.028], [7.794, 3.689, 23.31], [2.546, 7.828, 23.033], [2.65, 6.788, 19.109], [4.38, 3.001, 19.068], [2.545, 1.104, 24.422], [7.732, 9.196, 21.113], [0.796, 7.494, 24.844], [7.647, 7.992, 18.535], [8.569, 8.348, 13.253], [1.965, 9.975, 12.024], [0.513, 4.592, 16.083], [1.392, 2.07, 12.788], [2.684, 5.614, 16.934], [7.876, 10.087, 17.177], [9.247, 1.272, 18.901], [9.566, 6.795, 15.11], [5.693, 0.607, 16.868], [0.89, 2.57, 18.876], [10.063, 0.925, 16.376], [1.241, 6.469, 11.171], [6.593, 4.131, 16.141], [9.286, 6.009, 12.29], [5.269, 6.112, 11.847], [4.512, 2.943, 17.084], [8.677, 3.889, 14.644], [10.483, 9.692, 13.586], [9.388, 1.385, 14.064], [7.765, 5.928, 17.071], [0.39, 8.834, 15.782], [3.388, 3.047, 13.956], [6.868, 8.164, 11.54]]}, "structure_after_r2SCAN": {"cell_angstrom": [10.5, 10.5, 30.0], "elements": "O Si Si O Si Si O O O O O O O O Si Si O Si O O Si O Si O O O O O O O O O Si Si Si Si O Si O O O O O O O O O Si Si Si O O Si O Si Si Si O O Si O Si O O O O O O O O Si O O O O Hf O Hf Hf O O Hf O O Hf O O O O O O O O O Hf O O O O Hf Hf O Hf Hf Hf O O Hf O Hf O O Hf Hf Hf O Hf O Hf Hf O Hf O O O O O O O O O O O O Hf O O Hf O O Hf Hf O O Sr Sr Sr O O Sr O O O Sr Sr O Sr Sr O Sr O O O Sr O Sr Sr O", "tags": "001111010100100111101010100001111000001110011111100001000101111000001001212112212111211222221112121212211222212222211212111111122121111222211212111111111111111111111111", "positions_angstrom": [[3.792, 8.636, 7.542], [7.759, 6.128, 5.81], [9.724, 1.269, 9.391], [7.277, 10.287, 13.873], [0.085, 8.798, 8.895], [5.958, 9.282, 10.86], [2.529, 9.743, 5.613], [3.957, 5.233, 9.755], [0.84, 8.974, 7.417], [9.682, 7.386, 8.845], [9.82, 1.981, 7.945], [0.315, 0.647, 5.925], [3.314, 7.4, 12.296], [5.934, 2.507, 5.519], [5.158, 8.145, 8.284], [6.043, 0.542, 13.196], [7.622, 2.218, 16.771], [3.159, 1.302, 8.943], [4.964, 1.19, 14.192], [5.305, 6.587, 7.901], [8.964, 4.753, 11.309], [7.894, 6.068, 7.42], [3.372, 3.799, 10.458], [7.062, 10.428, 5.473], [6.128, 2.568, 9.862], [6.581, 5.103, 5.361], [7.075, 1.338, 7.671], [5.059, 8.904, 5.236], [7.426, 7.683, 5.4], [4.973, 8.376, 9.865], [5.241, 10.089, 12.092], [6.469, 10.465, 9.842], [7.211, 2.547, 11.037], [0.003, 4.905, 5.948], [1.467, 10.311, 6.698], [2.9, 5.617, 5.742], [6.392, 8.9, 7.541], [5.436, 4.038, 5.827], [3.067, 2.93, 9.154], [5.618, 9.447, 18.52], [8.517, 1.855, 10.335], [0.161, 3.307, 5.795], [8.515, 2.015, 5.622], [4.26, 3.672, 11.751], [9.986, 3.605, 11.929], [1.075, 8.64, 10.129], [0.5, 1.726, 10.31], [8.758, 0.981, 16.905], [6.056, 1.236, 8.909], [7.073, 1.446, 6.053], [10.377, 5.223, 7.547], [4.625, 1.343, 8.251], [3.629, 8.592, 5.907], [9.025, 4.956, 9.706], [6.535, 8.962, 5.902], [9.963, 1.967, 6.325], [4.356, 5.309, 8.166], [1.781, 4.027, 10.91], [9.2, 5.596, 5.227], [0.87, 2.786, 11.48], [3.128, 0.555, 10.309], [2.993, 6.629, 13.705], [9.669, 10.161, 9.167], [1.372, 5.433, 5.274], [4.016, 4.548, 5.155], [2.956, 5.472, 7.368], [5.168, 4.098, 7.442], [2.117, 0.875, 7.772], [7.475, 4.121, 11.522], [3.246, 7.139, 5.335], [9.157, 5.873, 8.4], [6.834, 1.785, 12.382], [4.243, 7.61, 24.316], [0.654, 1.223, 20.169], [0.745, 10.424, 24.271], [6.149, 10.511, 20.191], [3.116, 1.547, 19.011], [0.745, 3.804, 22.781], [4.245, 9.056, 22.794], [4.233, 6.706, 20.654], [5.997, 5.219, 22.3], [2.444, 5.386, 20.197], [7.795, 3.973, 20.646], [5.468, 6.735, 18.455], [4.244, 3.803, 22.783], [1.793, 5.565, 13.228], [4.238, 9.571, 20.678], [5.996, 10.469, 22.31], [0.744, 5.17, 24.256], [7.742, 10.423, 24.271], [7.747, 5.17, 24.256], [2.495, 5.218, 22.3], [7.775, 1.31, 20.456], [0.572, 6.552, 20.281], [2.33, 0.183, 20.211], [7.742, 2.366, 24.312], [4.277, 4.09, 20.521], [7.742, 7.61, 24.315], [9.312, 4.263, 18.384], [5.993, 6.466, 23.886], [10.41, 5.171, 13.999], [4.242, 2.364, 24.314], [0.745, 9.057, 22.796], [9.498, 5.469, 16.666], [7.623, 2.734, 19.009], [2.495, 2.689, 22.499], [9.495, 7.943, 22.505], [7.744, 9.057, 22.795], [9.493, 10.47, 22.315], [6.0, 5.578, 20.073], [5.993, 7.943, 22.503], [2.494, 10.47, 22.312], [9.494, 6.464, 23.886], [9.493, 1.222, 23.895], [2.494, 6.465, 23.886], [0.772, 4.088, 20.625], [9.473, 5.268, 20.23], [0.744, 2.366, 24.311], [9.485, 10.59, 20.16], [5.994, 1.218, 23.893], [2.414, 9.356, 18.65], [0.814, 8.059, 19.008], [-0.06, 6.994, 17.503], [2.608, 4.271, 18.529], [0.768, 9.246, 20.724], [5.834, 1.635, 18.903], [6.161, 4.163, 18.551], [9.493, 2.691, 22.501], [4.248, 10.422, 24.268], [4.257, 5.65, 14.144], [4.245, 5.169, 24.257], [2.509, 7.559, 14.93], [7.858, 6.442, 19.97], [9.806, 9.324, 18.625], [4.171, 8.066, 19.172], [9.495, 5.218, 22.299], [5.992, 2.69, 22.5], [7.743, 3.805, 22.782], [2.495, 7.944, 22.504], [2.566, 6.868, 18.657], [4.297, 3.096, 18.588], [2.494, 1.22, 23.894], [7.703, 9.299, 20.575], [0.744, 7.61, 24.315], [7.664, 8.062, 18.074], [8.624, 8.322, 13.18], [2.12, 9.906, 12.039], [0.8, 4.631, 15.763], [1.411, 2.094, 12.799], [2.88, 5.649, 16.579], [7.939, 10.125, 16.705], [9.182, 1.386, 18.458], [9.874, 6.827, 14.802], [5.7, 0.534, 16.528], [0.834, 2.645, 18.229], [10.128, 1.066, 16.06], [1.474, 6.498, 10.899], [6.504, 4.288, 15.879], [9.434, 6.043, 12.112], [5.371, 6.087, 11.826], [4.297, 3.238, 16.573], [8.859, 4.222, 14.79], [10.521, 9.724, 13.435], [9.442, 1.336, 13.798], [7.72, 6.142, 16.583], [0.505, 8.906, 15.623], [3.42, 3.117, 13.989], [6.919, 8.152, 11.452]]}, "run_times": ["melt and quench of 2 cells with the learned potential PET-MAD, 64 runs (168 atoms): 3,206 to 5,577 s each on 4 vCPUs (AMD EPYC, Intel Xeon).", "r²SCAN relaxation, 128 runs (168 atoms): 98 to 1,326 s each on 16 vCPUs (AMD EPYC, Intel Xeon).", "HSE06 single point, 4 runs (168 atoms): 426 to 1,154 s each on 16 vCPUs (AMD EPYC, Intel Xeon)."]}